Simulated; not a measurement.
{"formula": "FeNi3", "space_group": "Imm2", "property": "plasma frequency and Fermi velocity", "method": {"name": "r²SCAN", "program": "The DFT code and BoltzTraP2 26.3.1", "known_error": "In our tests on 28 metals, its plasma frequencies missed the measured ones by 13% in the median and were mostly too high, most of all in the magnets Fe and FeSn, at 1.7 and 2.6 times the measured."}, "notes": ["BoltzTraP2 interpolated the bands from 766 irreducible k-points. The sums over the Fermi surface are at 300 K, without spin–orbit coupling. The plasma frequency is Drude's, unscreened. All electrons are taken to have one mean free path λ, which isn't calculated. Correlations that make electrons heavier are left out.", "These are the figures of the magnetic order that is given, and can change much with that order.", "The remaining notes are on the crystal's structure and ground state.", "r²SCAN puts the magnetic metals Cr, Fe and Co too low in energy beside many of their compounds, so one that has been made can seem unstable, most of all where that element is among its competing phases.", "r²SCAN can give a metal moments that are too large, or that the real one lacks, and can choose the wrong order."], "structure": {"cell": {"a": 2.493, "b": 8.129, "c": 4.286}, "sites": [["Fe", "2a", 0, 0, 0], ["Ni", "2b", 0, 0.5, 0.0004], ["Ni", "4d", 0, 0.2496, 0.6646]], "relaxed_in": "r²SCAN", "starting_structure": "a calculated one from the Alexandria database"}, "values": {"plasma_frequency_eV": 6.49, "rms_fermi_velocity_1e5_m_per_s": 4.08, "resistivity_times_mean_free_path_1e-16_ohm_m2": 6.68, "lowest_plasma_frequency_eV": 5.93, "highest_plasma_frequency_eV": 7.34, "resistivity_times_mean_free_path_along_best_axis_1e-16_ohm_m2": 4.33, "resistivity_times_mean_free_path_along_worst_axis_1e-16_ohm_m2": 9.43, "spin_polarisation_of_current_percent": 60}, "ground_state": {"method": "r²SCAN", "program": "dft", "energy_above_hull_meV_per_atom": 102, "magnetic_order": "ferromagnetic"}, "notes_on_the_results": {"notes": ["The plasma frequency is 7.34 eV along a, 6.12 along c and 5.93 along b, with a root mean square of 6.49.", "The resistivity times λ is 4.33 × 10⁻¹⁶ Ω m² along a, 8.92 along c and 9.43 along b, with a harmonic mean of 6.68.", "The mean plasma frequency is 5.81 eV for the majority spin and 2.89 eV for the minority spin, which add in squares. In these sums the two spins have 0.14 and 0.92 states per eV and atom, with root-mean-square velocities of 10.1 and 1.95 × 10⁵ m/s. With one relaxation time, the current's spin polarisation is 60%, in favour of the majority spin.", "The remaining notes are on the crystal's structure and ground state.", "The crystal lies 102 meV per atom above another structure of this formula, a measured one (COD 9013941) in space group Pm-3m."]}, "run_times": {"this_property": ["r²SCAN single point with band energies, 3 runs (4 atoms, 5,184 k-points, spin-polarised): from 24 s (bands at 290 k-points) to 30 s (bands at 320 k-points) on 16 vCPUs (AMD EPYC), summing to 83 s.", "BoltzTraP2, band interpolation and Boltzmann transport, 2 runs (4 atoms, 10 bands): 27 s (290 irreducible k-points) and 29 s (766 irreducible k-points) on 4 vCPUs (AMD EPYC).", "Together these used 26 vCPU-minutes."]}}